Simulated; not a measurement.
{"formula": "VCrB4", "space_group": "P6/mmm", "property": "magnetocrystalline anisotropy and orbital moments", "method": {"name": "r²SCAN with spin–orbit coupling, in the projected form, by second variation, summed by tetrahedra", "program": "dft", "known_error": "On 20 ferromagnetic metals in our tests, given their measured structures and orders, it had the measured easy direction for 16 and the anisotropy constant within a factor of two for 10, but another order can reverse its sign. r²SCAN has no unique form for spins that can tilt. On 60 random magnets with small cells, in the DFT code but with smearing, older PAW data and coarser k-meshes, the spin–orbit part in its multicollinear form, which we trust less, differed from the projected form's by a median of 21%, and had the other sign for 6. In the projected form, second variation came within 10% of self-consistent runs for 56 of the 58 of those that had both."}, "notes": ["The anisotropy is for 0 K, and includes the dipolar energy. We haven't tested the orbital moments against measurements.", "The remaining notes are on the crystal's structure and ground state.", "r²SCAN can give a metal moments that are too large, or that the real one lacks, and can choose the wrong order."], "values": {"anisotropy_constant_MJ_per_m3": -0.2, "anisotropy_energy_meV_per_magnetic_atom": -0.057, "easy_plane_at_right_angles_to": "c", "direction_is_clear_of_the_k_point_error": true, "orbital_moments_μB": {"spins along c": {"Cr": -0.016}, "spins along a": {"Cr": -0.017}}}, "structure": {"cell": {"a": 2.981, "c": 6.129}, "sites": [["V", "1a", 0, 0, 0], ["Cr", "1b", 0, 0, 0.5], ["B", "4h", "1/3", "2/3", 0.2496]], "relaxed_in": "r²SCAN", "starting_structure": "a calculated one from the Materials Project"}, "ground_state": {"method": "r²SCAN", "program": "dft", "energy_above_hull_meV_per_atom": 0, "magnetic_order": "antiferromagnetic"}, "notes_on_the_results": {"notes": ["In the calculated order, spins are parallel out to 5.96 Å, and opposed in all of the Cr–Cr pairs at 6.13 Å and in all at 6.82 Å. The real crystal's pattern can be another.", "Spin–orbit coupling is added to the collinear state by second variation. In r²SCAN the spin moments within atomic spheres are Cr ±2.26 μB.", "The spins lie in the plane at right angles to c. Along c they cost 0.057 meV per magnetic atom more, so K = −0.195 MJ/m³, to within about 0.026 from the k-points and how they are summed.", "In meV per magnetic atom, the energy along a less that along c is made of +0.017 from spin–orbit coupling in second variation with smearing, +0.015 from removing the smearing and −0.090 from the dipolar fields between the atoms (without a sample's shape). Half the change in each element's spin–orbit energy is V −0.010, Cr +0.026, B +0.000. That splits what two elements cause together equally between them, and would add up to the first part if second order were exact. The shares leave out what removing the smearing adds, so they are at best a rough guide to which element causes the anisotropy.", "Orbital moments are means over a site's atoms, projected on orthogonalised (Löwdin) atomic orbitals, in second variation, and positive where parallel to the atom's spin.", "The dipolar part is summed over the spin density of the run without spin–orbit coupling. It leaves out each atom's field on itself, taking an atom to be all the points that lie nearest to it. With touching spheres as the atoms, it would be −0.091 meV per magnetic atom, in place of −0.090.", "In its projected form, r²SCAN sees the spin density only along the direction that is being tested, so a tilt of the spins away from that direction has no exchange field.", "The finest k-mesh has 3,528 points. The directions' energies are summed on it by tetrahedra, which have no smearing but converge more slowly with the k-mesh. The density, the spin and orbital moments and the elements' shares have a Gaussian smearing of 0.1 eV. The PAW data and the cutoff, of 528 eV, are the defaults of the DFT code."]}, "run_times": {"this_property": ["r²SCAN single point (12 atoms, 441 k-points, spin-polarised): 20 s on 4 vCPUs (Intel Xeon).", "NumPy and SciPy, dipolar sum over the spin density: 7 s on 4 vCPUs (Intel Xeon).", "r²SCAN single point with force-theorem magnetic anisotropy, continued from the converged state (12 atoms, 441 k-points, 3,528-point k-mesh for the non-self-consistent bands, spin-polarised): 1.9 min on 4 vCPUs (Intel Xeon).", "Together these used 9.6 vCPU-minutes."]}}